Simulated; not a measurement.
{"formula": "In7AlAs8", "space_group": "F-43m", "property": "surface energy and band edges", "of": {"face": "(1 0 0)", "termination": "half a plane of In, with 4 As at 1.54 Å beneath it as cut"}, "method": {"name": "r²SCAN+rVV10 on a slab, with HSE06 for the band edges that are marked so", "program": "dft", "known_error": "In our tests on ten faces, ionisation energies were on average 0.4 eV off in HSE06 and 0.8 in r²SCAN, and up to 1.1 and 1.7 too low (MgO), and seven faces' affinities 0.3 and 0.4 eV off on average, and up to 0.9 and 1.2; the surface energy is untested."}, "notes": ["The cut leaves half of one plane on each side, and a face that ends in a whole plane can have very different values.", "The cut breaks 11.0 In–As (2.61 to 2.64 Å) bonds per nm², for the two new faces together.", "The slab is bare and stoichiometric. A learned potential (PET-OMat) chose its cut and starting positions, from which r²SCAN+rVV10 relaxed it, with its middle held. A reconstruction may have been missed."], "caution": "Some of these results are doubtful; see the notes after them.", "structure": {"cell": {"a": 12.055}, "sites": [["In", "4a", 0, 0, 0], ["In", "24g", 0.0007, 0.25, 0.25], ["Al", "4b", 0.5, 0.5, 0.5], ["As", "16e", 0.3804, 0.3804, 0.3804], ["As", "16e", 0.875, 0.875, 0.875]], "relaxed_in": "r²SCAN+rVV10", "starting_structure": "an ordered model of a disordered alloy, made by putting other elements into a structure from the Materials Project or the Crystallography Open Database and relaxing it with the learned potential PET-OMat", "slab": {"atoms": 48, "thickness_A": 18.1, "surface_cell": {"a": 8.52, "b": 8.52, "gamma": 90.0}}}, "values": {"surface_energy_J_per_m2": 0.88, "ionisation_energy_eV": 4.79, "electron_affinity_eV": 4.39, "ionisation_energy_hse06_eV": 4.89, "electron_affinity_hse06_eV": 4.19, "gap_at_face_eV": 0.41, "tensile_surface_stress_averaged_over_directions_N_per_m": 0.4, "outer_atoms_move_out_from_slab_middle_A": {"In": -1.21}}, "ground_state": {"method": "r²SCAN+rVV10", "program": "dft", "energy_above_hull_meV_per_atom": 8, "magnetic_order": "none"}, "notes_on_the_results": {"notes": ["Relaxing moves In atoms by up to 1.2 Å, so the values are of a face that has rearranged, and may no longer end as it was cut.", "The remaining notes are on the crystal's structure and ground state.", "In r²SCAN+rVV10, a gap as narrow as this crystal's is often half the real one, or less."]}, "run_times": {"this_property": ["The learned potential PET-OMat, first guess at the structure, which DFT may not use (16 atoms): 7 s on 4 vCPUs (AMD EPYC).", "The learned potential PET-OMat, screening and relaxations of candidate slabs, 4 runs (at most 128 atoms): from 92 s (1 face) to 3.8 min (7 faces) on 16 vCPUs (AMD EPYC), summing to 9.3 min.", "r²SCAN+rVV10 single point, 19 runs: from 21 s (32 atoms, 16 k-points, cell with vacuum) to 6.5 min (96 atoms, 28 k-points, cell with vacuum) on 16 vCPUs (AMD EPYC), summing to 40 min.", "r²SCAN+rVV10 single point, 5 runs: from 31 s (32 atoms, 4 k-points, cell with vacuum) to 52 s (16 atoms, 80 k-points) on 4 vCPUs (AMD EPYC), summing to 3.7 min.", "r²SCAN+rVV10 single point (160 atoms, 16 k-points, cell with vacuum): 11 min on 32 vCPUs (AMD EPYC).", "r²SCAN+rVV10 relaxation in a fixed cell, 4 runs (cell with vacuum): from 20 s (32 atoms, 9 k-points, 4 steps) to 1.7 min (80 atoms, 6 k-points, 5 steps) on 16 vCPUs (AMD EPYC), summing to 3.6 min.", "r²SCAN+rVV10 single point with band energies, 2 runs (cell with vacuum): 39 s (48 atoms, 16 k-points, bands at 11 k-points) and 3.3 min (80 atoms, 12 k-points, bands at 14 k-points) on 16 vCPUs (AMD EPYC).", "r²SCAN+rVV10 single point with band energies (16 atoms, 4×4×4 k-mesh, bands at 1 k-point): 15 s on 4 vCPUs (AMD EPYC).", "HSE06 single point (16 atoms, 4×4×4 k-mesh): 49 s on 16 vCPUs (AMD EPYC).", "HSE06 single point, 2 runs (4 k-points, cell with vacuum): 9.9 min (32 atoms) and 65 min (48 atoms) on 16 vCPUs (AMD EPYC).", "Together these used 41 vCPU-hours.", "These runs were for 6 cuts of its faces together."]}}